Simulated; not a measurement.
{"formula": "Ag2CdSiTe2Se2", "space_group": "C2", "property": "relaxed structure and formation energy", "method": {"name": "r²SCAN+rVV10", "program": "dft", "known_error": "On compounds with a large volume per atom in our tests, it missed measured formation enthalpies by 0.06 eV per atom and volumes by 1.7% on average. Its competing phases and elements may have used any of our builds. Put on one zero, their energies agreed within 0.13 meV per atom in nine of ten, but about one magnetic run in fifty ended in another state."}, "notes": ["A learned potential took the relaxation's first steps, and DFT finished it. No distortion of lower symmetry was looked for, except any that an order of spins or orbitals brings, so the crystal may be unstable against one.", "The values with spin–orbit coupling rest on a further run, with no atom moved. All the others leave it out.", "The hull is built from a list of measured and predicted phases of these elements, in the same method. Most of those were relaxed by a learned potential and then loosely by DFT, which in a few left the potential's cell as it was.", "In our tests the cohesive energies of 22 transition metals missed by 0.4 eV per atom on average, and a compound carries its elements' errors in proportion.", "The formation energy is relative to fcc Ag, hcp Cd, diamond Si, trigonal Te and trigonal Se.", "Our list of phases has no other structure of this formula, so none was compared.", "r²SCAN+rVV10 puts Cu's and Ag's filled d levels too high, so such a compound's gap is typically 0.6 to 1.1 eV too narrow, and can close.", "With spin–orbit coupling a gap in r²SCAN+rVV10 is usually too narrow, so it needn't be nearer the real one than the gap without."], "structure": {"cell": {"a": 13.541, "b": 6.044, "c": 6.004, "beta": 114.75}, "sites": [["Ag", "4c", 0.2487, 0, 0.2842], ["Cd", "2a", 0, 0.533, 0], ["Si", "2b", 0, 0.051, 0.5], ["Te", "4c", 0.1277, 0.8039, 0.8387], ["Se", "4c", 0.1102, 0.253, 0.3738]], "relaxed_in": "r²SCAN+rVV10", "before_relaxation": {"source": "a calculated one from the Open Quantum Materials Database", "space_group": "C2", "cell": {"a": 13.787, "b": 6.137, "c": 6.119, "beta": 115.57}, "sites": [["Ag", "4c", 0.2489, 0, 0.2807], ["Cd", "2a", 0, 0.5027, 0], ["Si", "2b", 0, 0.0261, 0.5], ["Te", "4c", 0.1265, 0.7839, 0.8473], ["Se", "4c", 0.112, 0.2334, 0.3861]]}}, "values": {"formation_energy_eV_per_atom": -0.288, "energy_above_hull_meV_per_atom": 60, "cohesive_energy_eV_per_atom": 3.15, "band_gap_eV": 0.81, "gap_is_direct": false, "least_direct_gap_eV": 0.83, "density_g_per_cm3": 5.73, "volume_Å3_per_atom": 27.89, "magnetic_order": "none", "formation_energy_with_spin_orbit_eV_per_atom": -0.283, "band_gap_with_spin_orbit_eV": 0.7, "least_direct_gap_with_spin_orbit_eV": 0.7, "dimensions_of_bonding": 3, "is_polar": true, "nearest_neighbours_Å": {"Si–Se": 2.29, "Si–Te": 2.53, "Ag–Se": 2.61, "Cd–Se": 2.71}, "neighbours": {"Ag": "2 Se at 2.61 and 2.64 Å and 2 Te at 2.75 and 2.78 Å [AgSe₂Te₂ tetrahedron, angles 102 to 121°]", "Cd": "2 Se at 2.71 Å and 2 Te at 2.83 Å [CdSe₂Te₂ tetrahedron, angles 103 to 116°]", "Si": "2 Se at 2.29 Å (116° apart) and 2 Te at 2.53 Å [SiSe₂Te₂ tetrahedron, angles 105 to 116°]", "Te": "1 Si at 2.53 Å, 2 Ag at 2.75 and 2.78 Å and 1 Cd at 2.83 Å", "Se": "1 Si at 2.29 Å, 2 Ag at 2.61 and 2.64 Å and 1 Cd at 2.71 Å"}, "shortest_distances_of_other_pairs_Å": {"Ag–Ag": 3.97}, "lowest_mixture_of_other_formulas": [{"formula": "Ag2Te", "space_group": "P2_1/c", "share_of_atoms": 0.375, "formation_energy_eV_per_atom": -0.081, "structure_is_from": "the Materials Project"}, {"formula": "SiSe2", "space_group": "P2_1/c", "share_of_atoms": 0.375, "formation_energy_eV_per_atom": -0.504, "structure_is_by_analogy": true}, {"formula": "CdTe", "space_group": "F-43m", "share_of_atoms": 0.25, "formation_energy_eV_per_atom": -0.517, "structure_is_from": "the Materials Project"}], "energy_above_that_mixture_meV_per_atom": 60}, "notes_on_the_results": {"notes": ["Through its 2 Te and 2 Se, Ag shares corners with 4 Ag (Ag–Se/Te–Ag 98 to 111°), 4 Cd and 4 Si. Through its 2 Te and 2 Se, Cd shares corners with 8 Ag and 4 Si. Through its 2 Te and 2 Se, Si shares corners with 8 Ag and 4 Cd.", "The SiSe₂ in the mixture lies 15 meV per atom below a measured form, which is in space group Ibam (COD 2107125).", "No moments survive from a start with parallel spins.", "The band gap is indirect, from a point near k = (0, 0.46, 0.48) to Γ. The least direct gap lies at Γ. Here k is in the reciprocal axes of the conventional cell."]}, "run_times": {"relaxation_and_ground_state": ["The learned potential PET-MAD, first guess at the structure, which DFT may not use (8 atoms): 16 s on 4 vCPUs (Intel Xeon).", "r²SCAN+rVV10 single point, 4 runs (8 atoms): from 9 s (48 k-points) to 41 s (200 k-points) on 4 vCPUs, summing to 89 s.", "r²SCAN+rVV10 relaxation (8 atoms, 75 k-points, 7 steps): 32 s on 16 vCPUs (Intel Xeon).", "r²SCAN+rVV10 single point with band energies, 3 runs (8 atoms, 96 k-points): from 27 s (bands at 22 k-points) to 45 s (bands at 180 k-points) on 4 vCPUs, summing to 1.8 min.", "r²SCAN+rVV10+SOC single point with band energies, 2 runs (8 atoms, 48 k-points): 30 s (bands at 10 k-points) and 55 s (with a search for the band edges over many further k-points) on 4 vCPUs (Intel Xeon 6975P-C).", "Together these used 28 vCPU-minutes."]}}